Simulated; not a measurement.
{"formula": "MoO3", "space_group": "Pnma", "property": "an insulator's gap by self-consistent GW, with excitons in the screening", "method": {"name": "QSGW with the vertex, starting from the crystal as relaxed in r²SCAN+rVV10", "program": "VASP 6.6.1; our DFT code", "as_run": ["QSGW with the vertex, by VASP on top of our DFT code's G₀W₀, on the structure that r²SCAN+rVV10 relaxed in our DFT code, without spin–orbit coupling or phonons. Starting from HSE06, the levels and orbitals are iterated in both G and the screening, first plainly and then with the attraction between electrons and holes in the screening."], "by_quantity": ["band gap, least direct gap: QSGW with the vertex"], "in_general": "Quasiparticle self-consistent GW, with a vertex that adds the attraction between electrons and holes to its screening, and so removes most of plain QSGW's excess. A like method missed measured gaps by 0.3 eV on average over 101 crystals (Großmann and colleagues, 2025). Spin–orbit coupling and phonons, which both narrow gaps, are left out. Our DFT code calculates the first step and VASP the further cycles. Our own scripts extrapolate the first step in plane waves and k-points, add the cycles' change, corrected for their coarse mesh, and interpolate onto denser bands.", "caveats": ["The vertex's step is from 16 k-points, with 48 filled bands and 13 empty ones. The numerical error is about ±0.41 eV, its largest part from the vertex's bands and cycles."]}, "notes": ["QSGW with the vertex, by VASP on top of our DFT code's G₀W₀, on the structure that r²SCAN+rVV10 relaxed in our DFT code, without spin–orbit coupling or phonons. Starting from HSE06, the levels and orbitals are iterated in both G and the screening, first plainly and then with the attraction between electrons and holes in the screening.", "The attraction between electrons and holes makes the electrons screen more strongly, and that is what narrows the gap."], "values": {"band_gap_by_QSGW_with_the_vertex_in_eV": 4.37, "least_direct_gap_by_QSGW_with_the_vertex_in_eV": 5.37}, "structure": {"cell": {"a": 13.766, "b": 3.677, "c": 3.907}, "sites": [["Mo", "4c", 0.105, 0.25, 0.0779], ["O", "4c", 0.0889, 0.25, 0.5205], ["O", "4c", 0.2256, 0.25, 0.0345], ["O", "4c", 0.4338, 0.25, 0.4999]], "relaxed_in": "r²SCAN+rVV10", "starting_structure": "a measured one from the Crystallography Open Database"}, "notes_on_the_results": {"notes": ["Band gap by QSGW with the vertex: 4.37 eV, indirect, from the zone-boundary point k = (0, 0.5, 0.5) to Γ. The least direct gap is 5.37 eV, at Γ. Here k is in the reciprocal axes of the conventional cell.", "Between the two edge states HSE06 gives a gap of 3.27 eV, one step of GW from it gives 3.99, QSGW gives 4.57 and QSGW with the vertex gives 4.37."], "on_the_method": {"uncertainty_of_the_calculation": {"band gap": "0.41 eV"}}}, "run_times": {"this_calculation": ["Our DFT code, G₀W₀@HSE06 quasiparticle energies with their ground state (16 atoms, 12 k-points, 513 bands, 100 eV screening cutoff): 4.8 min on 4 vCPUs (AMD EPYC).", "Our DFT code, G₀W₀@HSE06 quasiparticle energies with their ground state (16 atoms, 30 k-points, 513 bands, 100 eV screening cutoff): 10 min on 16 vCPUs (AMD EPYC).", "Our DFT code, G₀W₀@r²SCAN quasiparticle energies with their ground state, 3 runs (16 atoms, 4 k-points): from 34 s (513 bands, 100 eV screening cutoff) to 6.0 min (1,016 bands, 165 eV screening cutoff) on 4 vCPUs (AMD EPYC), summing to 7.6 min.", "Our DFT code, G₀W₀@r²SCAN quasiparticle energies with their ground state (16 atoms, 4 k-points, 1,947 bands, 260 eV screening cutoff): 4.6 min on 16 vCPUs (AMD EPYC).", "Our DFT code, r²SCAN+rVV10 single point with band energies, 2 runs (16 atoms, 50 k-points): 12 s (bands at 12 k-points) and 12 s (bands at 2 k-points) on 4 vCPUs."]}}